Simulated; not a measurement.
{"material": "amorphous Hf₇₃Sr₁₅Si₁₂ oxide", "family": "amorphous high-κ oxides", "design": {"base": "Hf", "second": "Sr", "second_percent": 15, "third": "Si", "third_percent": 12, "fourth": null, "fourth_percent": 0, "nitrogen": 0}, "nominal_atomic_percent": {"Hf": 25.61, "O": 64.91, "Si": 4.21, "Sr": 5.26}, "method": "One cell of this glass, which learned potentials quenched from the melt and DFT then relaxed. One cell's values scatter about the glass's. Springs kept the hot anions from pairing. So fast a quench leaves more disorder than a real glass has, and the composition may really crystallise or unmix. VASP then calculated the cells in r²SCAN+rVV10 at one k-point, without spin. A cell counts as relaxed if no force is over 0.15 eV/Å. A learned potential proposes how the ions follow a strain or a field, and directions in which it slides are pinned. That can leave one cell's modulus a fifth too high. The moduli are Voigt's averages, an upper bound. Neighbours are counted within 1.32 times the cation's usual distance to its three nearest anions, and their means are over the cations. The mean bond length averages each kind of bond's median. The formation energy is from the elements' crystals and molecules, whose runs had their own cutoff and k-meshes, with no correction. The electrons' responses are plain r²SCAN's. The spectrum is of independent electrons on a finer mesh, with the empty bands raised by HSE06's shift. Tauc's line is fitted where α is 30,000 to 200,000 per cm, and no gap is given where it ends well below the cells' lowest transitions. The index is at 633 nm, from ε∞ in a finite field, with that spectrum's dispersion.", "check_against_measurements": {"summary": "Against measurements on dense films and bulk glasses of oxides and oxynitrides, this method's mean error, and its root-mean-square error in a change, were: density 1% low and 5% (45 cases); Young's modulus 18% low and 21% (29 cases); index 1% high and 3% (34 cases); dielectric constant κ 3% low and 37% (76 cases); Tauc gap 13% low and 23% (31 cases, and 1 with no value). Over amorphous materials of all sorts, they were 1% high and 2% for 50 bond lengths, and 1% high and 13% for 53 coordination numbers. No formation energy or thermal conductivity was compared.", "properties": {"density": {"bar": "met", "least_change_taken_as_resolved": "12%"}, "Young's modulus": {"bar": "missed, with an error in a change of 21% (23% among films), against a bar of 11% and 64% for predicting no change", "least_change_taken_as_resolved": "26%"}, "refractive index": {"bar": "missed, with an error in a change of 4.1% among films, against a bar of 3.5% and 19% for predicting no change", "least_change_taken_as_resolved": "7%"}, "dielectric constant κ": {"bar": "missed, with an error in a change of 37% (45% among films), against a bar of 15% and 90% for predicting no change", "least_change_taken_as_resolved": "57%"}, "Tauc gap": {"bar": "missed, with an error in a change of 23%, against a bar of 9% and 39% for predicting no change", "least_change_taken_as_resolved": "26%"}, "mean bond length": {"bar": "missed, with an error in a change of 2.7% among films, against a bar of 2% and 22% for predicting no change", "least_change_taken_as_resolved": "4%"}, "mean coordination number": {"bar": "missed, with an error in a change of 13% (15% among films), against a bar of 10% and 69% for predicting no change", "least_change_taken_as_resolved": "17%"}}}, "atoms_in_the_cell": {"Hf": 25, "O": 65, "Si": 5, "Sr": 5}, "density_g_per_cm3": 7.769, "youngs_modulus_gpa": 131.493, "mean_coordination": 6.057, "mean_bond_length_angstrom": 2.139, "formation_energy_ev_per_atom": -3.589, "static_dielectric_constant": 15.072, "refractive_index": 1.963, "tauc_gap_ev": 5.628, "bulk_modulus_gpa": 118.923, "shear_modulus_gpa": 49.97, "electronic_dielectric_constant": 3.754, "hse06_gap_between_levels_at_gamma_ev": 5.195, "failures": [], "structure_from_the_learned_potential": {"cubic_cell_side_angstrom": 10.927, "positions_angstrom": {"Hf": [[3.301, 7.858, 3.926], [1.539, 0.131, 1.79], [0.301, 8.108, 3.114], [7.015, 1.122, 0.018], [7.648, 4.731, 7.874], [3.15, 9.925, 6.924], [4.84, 4.527, 10.55], [6.018, 0.576, 7.268], [7.375, 4.113, 1.734], [4.222, 1.92, 1.843], [0.3, 0.049, 5.331], [6.477, 3.39, 5.091], [10.168, 3.131, 6.051], [3.107, 2.236, 4.928], [9.328, 10.871, 8.155], [4.477, 4.936, 2.918], [2.624, 7.528, 0.788], [9.969, 1.566, 0.531], [1.756, 5.114, 5.237], [8.165, 0.91, 3.718], [4.816, 6.636, 6.427], [9.855, 7.146, 9.268], [6.013, 9.269, 1.61], [1.099, 9.508, 9.616], [2.454, 6.494, 8.648]], "O": [[5.53, 0.42, 1.549], [2.213, 0.499, 5.676], [0.245, 10.907, 0.104], [4.644, 8.465, 0.495], [9.662, 3.831, 8.051], [7.591, 2.77, 3.275], [6.965, 1.421, 5.404], [9.851, 1.538, 4.698], [5.805, 2.807, 0.626], [10.904, 7.288, 7.412], [3.241, 5.95, 10.496], [8.661, 5.646, 1.879], [4.39, 3.736, 5.963], [9.918, 9.739, 6.411], [1.142, 4.77, 8.689], [2.176, 8.993, 2.662], [4.569, 6.78, 8.37], [1.032, 6.765, 1.714], [5.768, 5.304, 1.234], [6.406, 4.895, 3.642], [1.525, 3.061, 6.01], [6.43, 5.399, 6.384], [0.979, 7.432, 9.997], [2.862, 1.165, 0.604], [4.937, 9.051, 3.461], [8.79, 0.941, 9.787], [2.552, 4.015, 3.761], [9.643, 8.123, 1.997], [7.189, 10.052, 3.944], [2.238, 9.481, 0.297], [10.054, 9.268, 9.102], [3.577, 3.849, 1.299], [10.101, 7.744, 4.833], [3.682, 6.678, 2.281], [8.507, 0.653, 1.738], [2.825, 1.146, 3.199], [8.315, 3.869, 5.876], [7.559, 10.341, 7.612], [6.29, 2.921, 7.364], [10.562, 1.273, 7.159], [3.704, 8.295, 5.849], [4.847, 9.955, 8.007], [6.857, 9.98, 10.854], [2.783, 5.833, 6.793], [0.398, 1.851, 1.948], [8.321, 6.588, 8.068], [7.139, 7.711, 2.124], [8.397, 2.928, 0.505], [0.174, 10.281, 3.439], [5.05, 10.559, 5.602], [4.029, 1.619, 7.102], [4.836, 2.785, 3.669], [5.955, 1.153, 9.275], [6.263, 8.071, 5.582], [4.108, 6.047, 4.597], [3.991, 3.663, 8.784], [9.972, 5.359, 10.173], [2.475, 8.498, 8.32], [2.062, 10.879, 8.523], [8.416, 7.456, 10.694], [1.543, 6.882, 4.294], [6.517, 4.79, 9.48], [0.131, 2.944, 10.24], [10.743, 4.759, 5.099], [1.236, 9.127, 5.847]], "Si": [[10.773, 8.312, 6.196], [8.483, 7.207, 1.367], [5.893, 9.447, 4.758], [10.677, 4.225, 9.313], [4.667, 3.099, 7.448]], "Sr": [[1.839, 2.272, 8.447], [7.989, 6.579, 4.573], [6.485, 8.19, 9.187], [1.12, 4.266, 1.543], [4.17, 10.58, 10.166]]}}, "structure_relaxed_by_dft": {"cubic_cell_side_angstrom": 10.913, "positions_angstrom": {"Hf": [[3.293, 7.844, 3.918], [1.544, 0.129, 1.785], [0.293, 8.112, 3.12], [7.007, 1.132, 0.016], [7.648, 4.712, 7.856], [3.145, 9.904, 6.91], [4.835, 4.541, 10.532], [6.013, 0.589, 7.249], [7.352, 4.112, 1.729], [4.217, 1.923, 1.835], [0.302, 0.057, 5.339], [6.468, 3.387, 5.08], [10.161, 3.129, 6.034], [3.108, 2.23, 4.918], [9.319, 10.852, 8.146], [4.461, 4.932, 2.91], [2.624, 7.528, 0.789], [9.957, 1.548, 0.53], [1.759, 5.109, 5.227], [8.167, 0.914, 3.709], [4.802, 6.618, 6.418], [9.836, 7.134, 9.267], [6.02, 9.271, 1.621], [1.093, 9.484, 9.609], [2.454, 6.477, 8.643]], "O": [[5.538, 0.431, 1.556], [2.22, 0.493, 5.665], [0.242, 10.878, 0.1], [4.625, 8.465, 0.531], [9.649, 3.821, 8.041], [7.57, 2.76, 3.272], [6.961, 1.412, 5.405], [9.853, 1.549, 4.684], [5.801, 2.819, 0.639], [10.902, 7.27, 7.412], [3.229, 5.943, 10.497], [8.657, 5.638, 1.879], [4.376, 3.741, 5.956], [9.919, 9.723, 6.417], [1.148, 4.754, 8.672], [2.168, 8.987, 2.662], [4.578, 6.738, 8.373], [1.029, 6.766, 1.725], [5.759, 5.314, 1.228], [6.391, 4.887, 3.627], [1.523, 3.061, 5.995], [6.422, 5.38, 6.372], [0.977, 7.42, 9.986], [2.866, 1.166, 0.586], [4.921, 9.039, 3.456], [8.775, 0.94, 9.771], [2.55, 4.009, 3.746], [9.639, 8.13, 1.971], [7.171, 10.043, 3.922], [2.24, 9.482, 0.298], [10.022, 9.25, 9.104], [3.57, 3.844, 1.289], [10.073, 7.742, 4.826], [3.665, 6.666, 2.283], [8.491, 0.64, 1.731], [2.82, 1.143, 3.185], [8.308, 3.858, 5.866], [7.549, 10.329, 7.6], [6.286, 2.922, 7.354], [10.546, 1.273, 7.144], [3.702, 8.276, 5.842], [4.843, 9.945, 7.993], [6.836, 9.969, 10.831], [2.783, 5.837, 6.785], [0.399, 1.85, 1.951], [8.314, 6.575, 8.05], [7.135, 7.705, 2.145], [8.388, 2.915, 0.518], [0.17, 10.278, 3.439], [5.036, 10.55, 5.593], [4.028, 1.618, 7.091], [4.825, 2.777, 3.67], [5.935, 1.166, 9.26], [6.254, 8.061, 5.581], [4.09, 6.03, 4.596], [3.975, 3.666, 8.781], [9.979, 5.35, 10.177], [2.486, 8.477, 8.319], [2.038, 10.847, 8.493], [8.389, 7.437, 10.678], [1.529, 6.876, 4.297], [6.529, 4.748, 9.475], [0.131, 2.923, 10.224], [10.724, 4.77, 5.088], [1.243, 9.109, 5.825]], "Si": [[10.766, 8.291, 6.188], [8.472, 7.202, 1.37], [5.884, 9.436, 4.748], [10.668, 4.213, 9.302], [4.66, 3.103, 7.445]], "Sr": [[1.844, 2.248, 8.443], [7.979, 6.557, 4.577], [6.498, 8.219, 9.117], [1.095, 4.276, 1.544], [4.173, 10.553, 10.154]]}}, "run_times": ["melt and quench on the learned potential PET-MAD-S 1.6 (with VASP's single points, to correct its pressure), 6 runs (99 to 102 atoms): 7,387 to 12,648 s each on 4 vCPUs (AMD EPYC).", "r²SCAN+rVV10 relaxation in VASP, 6 runs (99 to 102 atoms): 317 to 5,409 s each on 16 vCPUs (AMD EPYC, Intel Xeon).", "r²SCAN response to a field in VASP, 4 runs (99 to 100 atoms): 1,386 to 3,095 s each on 16 vCPUs (AMD EPYC).", "r²SCAN+rVV10 force constants in VASP, 4 runs (99 to 100 atoms): 817 to 1,408 s each on 16 vCPUs (AMD EPYC).", "r²SCAN+rVV10 elastic constants in VASP, 6 runs (99 to 102 atoms): 1,274 to 2,106 s each on 16 vCPUs (AMD EPYC).", "HSE06 levels in VASP, 4 runs (99 to 100 atoms): 171 to 357 s each on 16 vCPUs (AMD EPYC, Intel Xeon).", "r²SCAN optical spectrum in VASP, 4 runs (99 to 100 atoms): 604 to 1,406 s each on 16 vCPUs (AMD EPYC, Intel Xeon)."]}